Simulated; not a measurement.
{"formula": "BaV6O11", "space_group": "P6_3/mmc", "property": "the elastic constants, and the bulk, shear and Young's moduli", "method": {"name": "small strains, starting from the crystal as relaxed in revPBE", "program": "our DFT code", "run_in": "revPBE", "as_run": ["Our DFT code strained the relaxed crystal, in revPBE."], "in_general": "The cell is strained slightly along each independent direction, its atoms are relaxed, and the elastic constants are read from the stresses, in the ground state's own method and magnetic order. The moduli are Hill's means for a dense polycrystal at 0 K. They say how a perfect crystal gives at first, and nothing of when it yields or breaks. Our DFT code, VASP or ABINIT gives the forces and stresses, and our own scripts fit the constants to them. Outside our DFT code they also relax the atoms, and they correct VASP's stress for its cutoff.", "caveats": ["The ground state's runs didn't search the filling of the open d or f shell, so a state of lower energy, perhaps with a gap, may have been missed."]}, "notes": ["Our DFT code strained the relaxed crystal, in revPBE."], "caution": "Some of these results are doubtful; see the notes after them.", "structure": {"cell": {"a": 5.865, "c": 13.43}, "sites": [["Ba", "2c", "1/3", "2/3", 0.25], ["V", "2d", "1/3", "2/3", 0.75], ["V", "4e", 0, 0, 0.1464], ["V", "6g", 0.5, 0, 0], ["O", "4f", "1/3", "2/3", 0.5861], ["O", "6h", 0.8487, 0.6974, 0.25], ["O", "12k", 0.1699, 0.3398, 0.0791]], "relaxed_in": "revPBE", "starting_structure": "a calculated one from the Materials Project"}, "values": {"bulk_modulus_in_GPa": 173, "shear_modulus_in_GPa": 86, "Young's_modulus_in_GPa": 221}, "notes_on_the_results": {"notes": ["Elastic constants in GPa (atoms relaxed under strains of about 2%, x along a and y in the plane of a and b): C₁₁ = 317, C₁₂ = 139, C₁₃ = 105, C₃₃ = 243, C₄₄ = 82.9.", "A polycrystal, by Hill's mean: bulk modulus 173 GPa, shear modulus 85.9 GPa, Young's modulus 221 GPa, Poisson's ratio 0.29.", "A strain moves atoms by up to 0.13 Å, so a constant may depend on the strain's size."]}, "run_times": {"this_calculation": ["Our DFT code, revPBE relaxation in a fixed cell for the elastic constants, 11 runs (36 atoms, 720 k-points, spin-polarised): from 2.4 min (4 steps) to 67 min (13 steps) on 16 vCPUs, summing to 3.5 h.", "Our DFT code, revPBE single point for the elastic constants (36 atoms, 720 k-points, spin-polarised): 50 s on 16 vCPUs (AMD EPYC).", "Together these used 56 vCPU-hours."]}}